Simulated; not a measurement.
{"material": "amorphous HfMgO₃ on monolayer WSe₂", "family": "amorphous insulators on monolayer channels", "design": {"channel": "WSe2", "host": "Hf", "guest": "Mg", "share": 0.5, "nitrogen": 0}, "what": "one periodic stack of amorphous HfMgO₃ and monolayer WSe₂, with two interfaces", "formula": "Hf26Mg26W12H8O82Se24", "method": "A stack is periodic, with one perfect trigonal prismatic sheet of 12 formula units between the two faces of a film of the insulator. The film was melted and quenched alone by the learned potential PET-MAD, with every mass set to 25 u, and four hydrogens on each face, which extra anions balance (two H₂O in an oxide). Restraints kept it within 21 Å, the anions apart, and each hydrogen on an anion near its face. That potential, with D3's dispersion, laid the sheet on the film and set the stack's height. Then r²SCAN+rVV10 relaxed its atoms for up to about eight steps at Γ, and r²SCAN at one other k-point lined up the sheet and the film's middle by the potentials at their atoms. The insulator's edges are medians over 6 cells of the glass alone, which PET-MAD quenched and r²SCAN relaxed. They are from PBE0 with 1/ε∞ of exact exchange, in one snapshot of PET-MAD's zero-point and 300 K vibrations. The sheet is cut from the 2H crystal, as r²SCAN+rVV10 relaxes that. Its edges are the free sheet's in HSE06, each moved as spin–orbit coupling moves r²SCAN's. The code is our DFT code, but for the crystal, the spin–orbit shifts and the glass's ε∞, which are VASP's.", "check_against_measurements": {"summary": "This method failed its check, against 20 barriers for holes by photoemission on MoS₂ and WS₂ of one or more layers. A change of insulator was 1.31 eV off (root mean square), where 0.5 was allowed and predicting no change gives 1.28. The values were 1.0 eV off, and the worst, one each of TiO₂ and ZnO, 2.5 eV. Three changes of channel on silica were 0.95 eV off, against 0.57. Six conduction edges by internal photoemission were from 0.4 eV too low to 1.4 eV too high. These figures are from before hydrogen was tethered to the anions in the melt. The channel's gap, which the barrier for electrons subtracts, is unchecked, as are the density, the permittivity and the bonds.", "properties": {}}, "caveats": ["The barriers rest on the dipoles of the film's faces, which the potential and the assumed amount of hydrogen set, and the standard errors leave that out. The potential feels no long-range field, and nothing keeps a film unpolarised. So a stack's barriers are for the film's middle, between faces whose own can differ by 2 eV. An insulator that is grown on a sheet may meet it quite differently, and its screening of the sheet's gap isn't included.", "A stack has a gap if r²SCAN gives it over 0.3 eV at its one k-point. The others are averaged in, and the mean is unsound if they are the majority.", "By our own rule, a cell is partly crystallised if its cations' strongest Bragg peak is over half a perfect crystal's. Glassy ones have 0.15 to 0.4 of it, and some lie between.", "The hybrid's gaps of these glasses can miss those of real films by about 2 eV either way. Silica's is 9.9 eV against a measured 8.9 (Afanas'ev and Stesmans, 2000).", "The quick quench leaves defects in some films, such as molecules of water, or silicon with under four anions."], "this_stack": {"electron_barrier_ev": 2.306, "hole_barrier_ev": 2.099, "r2scan_gap_at_one_k_point_ev": 2.294}, "mean_of_all_stacks": {"electron_barrier_ev": 2.157, "hole_barrier_ev": 2.246, "percent_with_a_gap": 100.0}, "partly_crystallised": false, "strongest_bragg_peak_of_the_cations": 0.335, "closest_pair_across_without_hydrogen": {"atoms": "Se–O", "angstrom": 3.16}, "hydrogens_on_no_anion": 0, "oxygens_with_two_or_more_hydrogens": 0, "quench_ps": 14.4, "structure_from_learned_potential": {"lattice_angstrom": [[11.424, 0.0, 0.0], [-5.712, 9.894, 0.0], [0.0, 0.0, 25.203]], "sites_fractional": [["W", 0.1702, 0.6599, 0.0596], ["Se", 0.8356, 0.3251, 0.9941], ["Se", 0.837, 0.3261, 0.1252], ["W", 0.3358, 0.9929, 0.0606], ["Se", 0.0027, 0.6594, 0.9944], ["Se", 0.0026, 0.6584, 0.1257], ["W", 0.1689, 0.1581, 0.0605], ["Se", 0.8368, 0.8247, 0.9955], ["Se", 0.8356, 0.8258, 0.1263], ["W", 0.3367, 0.4923, 0.0592], ["Se", 0.0032, 0.1585, 0.9943], ["Se", 0.0023, 0.1595, 0.1262], ["W", 0.502, 0.8264, 0.06], ["Se", 0.1697, 0.4927, 0.9934], ["Se", 0.1707, 0.4919, 0.1243], ["W", 0.5026, 0.3254, 0.0603], ["Se", 0.1694, 0.9923, 0.9943], ["Se", 0.1696, 0.9931, 0.1271], ["W", 0.6692, 0.6583, 0.0602], ["Se", 0.335, 0.3237, 0.9945], ["Se", 0.3361, 0.3266, 0.126], ["W", 0.8357, 0.9926, 0.0604], ["Se", 0.5034, 0.6598, 0.9936], ["Se", 0.5026, 0.6593, 0.1249], ["W", 0.6684, 0.1589, 0.0604], ["Se", 0.3361, 0.8268, 0.9938], ["Se", 0.3354, 0.8254, 0.1262], ["W", 0.8355, 0.4921, 0.0599], ["Se", 0.5022, 0.1588, 0.9942], ["Se", 0.5028, 0.1596, 0.1265], ["W", 0.0041, 0.8267, 0.0608], ["Se", 0.6688, 0.4918, 0.9941], ["Se", 0.6694, 0.4921, 0.1262], ["W", 0.003, 0.3253, 0.0595], ["Se", 0.6686, 0.9925, 0.9946], ["Se", 0.6689, 0.9925, 0.1263], ["O", 0.9573, 0.6701, 0.2903], ["Hf", 0.9206, 0.9837, 0.4971], ["O", 0.7474, 0.4456, 0.6188], ["O", 0.5787, 0.6726, 0.7381], ["O", 0.2607, 0.1478, 0.4048], ["Mg", 0.5445, 0.3774, 0.6308], ["O", 0.8416, 0.2972, 0.431], ["O", 0.5649, 0.1759, 0.7582], ["Mg", 0.3824, 0.0185, 0.7637], ["O", 0.2834, 0.3562, 0.5326], ["Mg", 0.0743, 0.9431, 0.7022], ["O", 0.7847, 0.2992, 0.2548], ["O", 0.89, 0.9227, 0.7166], ["Mg", 0.0984, 0.8773, 0.5658], ["O", 0.8661, 0.8726, 0.3436], ["Hf", 0.8598, 0.5574, 0.808], ["Hf", 0.208, 0.5468, 0.2898], ["Mg", 0.9659, 0.1345, 0.849], ["O", 0.8103, 0.1892, 0.6894], ["O", 0.0822, 0.5813, 0.4562], ["O", 0.8954, 0.0711, 0.4213], ["O", 0.6667, 0.5005, 0.8089], ["O", 0.3201, 0.5144, 0.3453], ["O", 0.6423, 0.589, 0.3107], ["Mg", 0.1459, 0.4013, 0.501], ["O", 0.5027, 0.2338, 0.5789], ["O", 0.4485, 0.421, 0.4437], ["O", 0.9438, 0.768, 0.819], ["O", 0.3138, 0.1017, 0.5156], ["O", 0.3083, 0.3888, 0.7749], ["Mg", 0.6137, 0.6089, 0.4568], ["Mg", 0.5307, 0.5563, 0.813], ["Hf", 0.3721, 0.1142, 0.3399], ["Mg", 0.6067, 0.3605, 0.7519], ["O", 0.4719, 0.3346, 0.701], ["Hf", 0.7035, 0.7948, 0.6803], ["O", 0.7357, 0.9862, 0.5145], ["O", 0.0388, 0.4317, 0.3337], ["Mg", 0.1242, 0.9606, 0.8188], ["O", 0.4317, 0.9026, 0.5131], ["Hf", 0.7285, 0.9308, 0.369], ["O", 0.2404, 0.7064, 0.3307], ["O", 0.8381, 0.7721, 0.5149], ["Hf", 0.5564, 0.8421, 0.4779], ["O", 0.2286, 0.8712, 0.8062], ["O", 0.1471, 0.378, 0.4253], ["O", 0.0975, 0.3348, 0.8452], ["Mg", 0.6678, 0.9344, 0.851], ["Hf", 0.6802, 0.0931, 0.7514], ["Hf", 0.9693, 0.6673, 0.4628], ["Mg", 0.7039, 0.3376, 0.5505], ["O", 0.0965, 0.2052, 0.3477], ["O", 0.0384, 0.9596, 0.4457], ["Hf", 0.4127, 0.0215, 0.5662], ["Hf", 0.2765, 0.2658, 0.7107], ["O", 0.4585, 0.001, 0.3106], ["Hf", 0.8947, 0.5876, 0.6702], ["O", 0.5577, 0.7393, 0.8351], ["Mg", 0.6469, 0.1636, 0.3031], ["O", 0.2534, 0.8711, 0.6012], ["O", 0.237, 0.5813, 0.5539], ["O", 0.3129, 0.9471, 0.3949], ["Mg", 0.9091, 0.4751, 0.2857], ["O", 0.3763, 0.5924, 0.2454], ["Hf", 0.4032, 0.5557, 0.5778], ["Hf", 0.9574, 0.2539, 0.3775], ["O", 0.2851, 0.6221, 0.7694], ["O", 0.0461, 0.7566, 0.7097], ["Mg", 0.894, 0.3287, 0.6297], ["Hf", 0.4352, 0.3037, 0.5116], ["Hf", 0.4237, 0.8662, 0.3674], ["O", 0.5689, 0.2262, 0.3702], ["Mg", 0.1987, 0.5644, 0.4019], ["Mg", 0.1265, 0.7963, 0.328], ["O", 0.545, 0.0128, 0.6128], ["O", 0.6136, 0.91, 0.7115], ["O", 0.0066, 0.748, 0.3902], ["Mg", 0.2255, 0.9872, 0.4541], ["O", 0.7921, 0.9629, 0.6309], ["O", 0.7604, 0.6714, 0.647], ["Mg", 0.1358, 0.6582, 0.5997], ["O", 0.0134, 0.1996, 0.5158], ["O", 0.0697, 0.527, 0.2347], ["Hf", 0.4829, 0.7679, 0.7692], ["Mg", 0.2508, 0.293, 0.848], ["O", 0.5992, 0.3043, 0.4815], ["O", 0.5569, 0.813, 0.3287], ["Hf", 0.1366, 0.4223, 0.7783], ["Hf", 0.2972, 0.3412, 0.3879], ["O", 0.2353, 0.0775, 0.7457], ["O", 0.833, 0.5238, 0.5165], ["Hf", 0.1381, 0.2099, 0.585], ["O", 0.4966, 0.7043, 0.6305], ["O", 0.7696, 0.4515, 0.339], ["Hf", 0.1788, 0.7288, 0.7552], ["O", 0.8092, 0.1007, 0.8033], ["O", 0.5085, 0.6639, 0.5138], ["Mg", 0.4653, 0.8557, 0.6556], ["O", 0.049, 0.0143, 0.5581], ["O", 0.1194, 0.1043, 0.8513], ["O", 0.1196, 0.1076, 0.6584], ["Hf", 0.0542, 0.0196, 0.3696], ["O", 0.5139, 0.2252, 0.2689], ["O", 0.4241, 0.4317, 0.8716], ["Mg", 0.72, 0.0516, 0.5881], ["O", 0.593, 0.9681, 0.4132], ["Hf", 0.7805, 0.6249, 0.568], ["O", 0.8001, 0.4762, 0.733], ["O", 0.1702, 0.9872, 0.318], ["O", 0.7914, 0.1215, 0.3356], ["Hf", 0.9346, 0.1082, 0.6824], ["O", 0.3948, 0.3116, 0.3296], ["O", 0.6731, 0.7914, 0.4297], ["O", 0.1363, 0.8134, 0.4995], ["O", 0.8523, 0.4574, 0.872], ["O", 0.9762, 0.7018, 0.5972], ["O", 0.5585, 0.4898, 0.5625], ["O", 0.3063, 0.3653, 0.6327], ["O", 0.0189, 0.5194, 0.6507], ["O", 0.3659, 0.7249, 0.4325], ["O", 0.8265, 0.9893, 0.8921], ["O", 0.5329, 0.9488, 0.8037], ["O", 0.0069, 0.2432, 0.62], ["O", 0.7946, 0.2393, 0.5622], ["Mg", 0.2553, 0.7288, 0.4932], ["Hf", 0.7115, 0.3644, 0.415], ["O", 0.0804, 0.268, 0.7275], ["O", 0.7595, 0.5715, 0.4231], ["Mg", 0.5015, 0.6298, 0.3073], ["O", 0.3531, 0.8459, 0.7161], ["O", 0.0335, 0.5412, 0.7834], ["Mg", 0.837, 0.1882, 0.4939], ["Hf", 0.8272, 0.6617, 0.3436], ["Mg", 0.5833, 0.3966, 0.3068], ["H", 0.4028, 0.6164, 0.2088], ["H", 0.4954, 0.1984, 0.2323], ["H", 0.0726, 0.5788, 0.2041], ["H", 0.8208, 0.27, 0.2268], ["H", 0.7692, 0.4123, 0.892], ["H", 0.8449, 0.9402, 0.9184], ["H", 0.4686, 0.4418, 0.9048], ["H", 0.8697, 0.7859, 0.8174]]}, "structure_after_r2scan": {"lattice_angstrom": [[11.424, 0.0, 0.0], [-5.712, 9.894, 0.0], [0.0, 0.0, 25.203]], "sites_fractional": [["W", 0.1512, 0.5996, 0.0512], ["Se", 0.8178, 0.2656, 0.9849], ["Se", 0.8176, 0.2666, 0.1175], ["W", 0.3167, 0.9328, 0.0515], ["Se", 0.9846, 0.6, 0.9848], ["Se", 0.9833, 0.5996, 0.1168], ["W", 0.1508, 0.0993, 0.052], ["Se", 0.8175, 0.7656, 0.9853], ["Se", 0.8175, 0.7667, 0.1174], ["W", 0.3174, 0.4329, 0.0513], ["Se", 0.9858, 0.101, 0.9856], ["Se", 0.9834, 0.0997, 0.1179], ["W", 0.4836, 0.7666, 0.0514], ["Se", 0.1514, 0.4333, 0.9847], ["Se", 0.1513, 0.4329, 0.1176], ["W", 0.4837, 0.2665, 0.0515], ["Se", 0.1508, 0.9338, 0.9848], ["Se", 0.1506, 0.9325, 0.1182], ["W", 0.6505, 0.5995, 0.0513], ["Se", 0.3158, 0.2649, 0.9855], ["Se", 0.3176, 0.2667, 0.1181], ["W", 0.8173, 0.9334, 0.0512], ["Se", 0.4836, 0.6001, 0.9849], ["Se", 0.4843, 0.5998, 0.1173], ["W", 0.6508, 0.0998, 0.0514], ["Se", 0.3173, 0.7665, 0.9849], ["Se", 0.317, 0.7663, 0.1178], ["W", 0.8171, 0.4325, 0.0509], ["Se", 0.4837, 0.0997, 0.9852], ["Se", 0.484, 0.0998, 0.1177], ["W", 0.9849, 0.7672, 0.0513], ["Se", 0.65, 0.4326, 0.985], ["Se", 0.6511, 0.4331, 0.1176], ["W", 0.9847, 0.267, 0.0514], ["Se", 0.6498, 0.9329, 0.9849], ["Se", 0.6508, 0.9332, 0.1176], ["O", 0.9604, 0.6895, 0.29], ["Hf", 0.9234, 0.0017, 0.4989], ["O", 0.7551, 0.4673, 0.621], ["O", 0.586, 0.6873, 0.7399], ["O", 0.2635, 0.167, 0.4075], ["Mg", 0.5526, 0.3997, 0.6324], ["O", 0.8472, 0.3166, 0.4329], ["O", 0.5659, 0.1838, 0.7624], ["Mg", 0.3775, 0.0332, 0.7631], ["O", 0.2889, 0.3764, 0.5345], ["Mg", 0.0821, 0.9656, 0.7072], ["O", 0.7939, 0.3173, 0.2547], ["O", 0.897, 0.9438, 0.7208], ["Mg", 0.1051, 0.9, 0.5692], ["O", 0.8707, 0.8921, 0.3451], ["Hf", 0.8566, 0.555, 0.8134], ["Hf", 0.2137, 0.5666, 0.2916], ["Mg", 0.9721, 0.1315, 0.8491], ["O", 0.8148, 0.2046, 0.6958], ["O", 0.0851, 0.6061, 0.4558], ["O", 0.9017, 0.0908, 0.423], ["O", 0.6656, 0.5026, 0.8119], ["O", 0.3248, 0.5342, 0.347], ["O", 0.6465, 0.6088, 0.3133], ["Mg", 0.152, 0.4212, 0.503], ["O", 0.5102, 0.2554, 0.581], ["O", 0.4528, 0.4402, 0.4453], ["O", 0.9338, 0.7588, 0.8347], ["O", 0.3196, 0.1228, 0.5186], ["O", 0.3177, 0.4064, 0.7783], ["Mg", 0.6184, 0.6291, 0.4584], ["Mg", 0.5239, 0.5536, 0.8142], ["Hf", 0.3777, 0.1343, 0.3427], ["Mg", 0.6113, 0.369, 0.7528], ["O", 0.481, 0.3562, 0.7025], ["Hf", 0.7122, 0.8157, 0.6842], ["O", 0.7399, 0.0066, 0.5169], ["O", 0.0446, 0.4512, 0.3348], ["Mg", 0.1106, 0.9401, 0.8362], ["O", 0.4368, 0.9236, 0.5154], ["Hf", 0.7339, 0.9513, 0.371], ["O", 0.2465, 0.728, 0.3316], ["O", 0.8421, 0.7922, 0.517], ["Hf", 0.5609, 0.8627, 0.4798], ["O", 0.2282, 0.8803, 0.8082], ["O", 0.1515, 0.3987, 0.4271], ["O", 0.1031, 0.3347, 0.8486], ["Mg", 0.6722, 0.9288, 0.8524], ["Hf", 0.6825, 0.1017, 0.7576], ["Hf", 0.9748, 0.6935, 0.464], ["Mg", 0.7116, 0.3602, 0.5525], ["O", 0.1008, 0.2228, 0.35], ["O", 0.0417, 0.9752, 0.4484], ["Hf", 0.4189, 0.0418, 0.5692], ["Hf", 0.285, 0.2875, 0.7112], ["O", 0.4656, 0.0237, 0.313], ["Hf", 0.8976, 0.6084, 0.6738], ["O", 0.5463, 0.7334, 0.8377], ["Mg", 0.6544, 0.1856, 0.3043], ["O", 0.2591, 0.8934, 0.6043], ["O", 0.2414, 0.6017, 0.5552], ["O", 0.3237, 0.9722, 0.3986], ["Mg", 0.9158, 0.4953, 0.2858], ["O", 0.3821, 0.6117, 0.2465], ["Hf", 0.4086, 0.5761, 0.5794], ["Hf", 0.963, 0.2735, 0.3793], ["O", 0.2856, 0.6321, 0.7711], ["O", 0.0451, 0.7743, 0.7159], ["Mg", 0.8971, 0.348, 0.6347], ["Hf", 0.4414, 0.3244, 0.5141], ["Hf", 0.4294, 0.8875, 0.3695], ["O", 0.5745, 0.2516, 0.3726], ["Mg", 0.2026, 0.5852, 0.4031], ["Mg", 0.1296, 0.8147, 0.327], ["O", 0.5504, 0.0319, 0.6157], ["O", 0.6163, 0.924, 0.7148], ["O", 0.013, 0.7711, 0.3902], ["Mg", 0.2318, 0.0092, 0.4572], ["O", 0.7968, 0.9823, 0.6342], ["O", 0.7679, 0.6927, 0.6499], ["Mg", 0.1401, 0.6786, 0.6024], ["O", 0.018, 0.2208, 0.5181], ["O", 0.0796, 0.5445, 0.2346], ["Hf", 0.4835, 0.7745, 0.7713], ["Mg", 0.2567, 0.2931, 0.8487], ["O", 0.6066, 0.3276, 0.4833], ["O", 0.5626, 0.8341, 0.3306], ["Hf", 0.1404, 0.433, 0.7839], ["Hf", 0.3006, 0.3598, 0.3898], ["O", 0.2519, 0.1046, 0.7426], ["O", 0.8405, 0.5476, 0.5184], ["Hf", 0.1404, 0.2294, 0.5867], ["O", 0.5023, 0.7233, 0.6323], ["O", 0.7782, 0.4723, 0.3406], ["Hf", 0.1793, 0.7385, 0.757], ["O", 0.8125, 0.109, 0.8093], ["O", 0.5124, 0.6838, 0.5152], ["Mg", 0.4711, 0.8739, 0.6585], ["O", 0.0513, 0.0338, 0.5598], ["O", 0.1283, 0.1052, 0.8561], ["O", 0.1233, 0.1269, 0.6598], ["Hf", 0.0592, 0.0371, 0.3722], ["O", 0.5238, 0.2488, 0.2709], ["O", 0.4321, 0.422, 0.8748], ["Mg", 0.7255, 0.0712, 0.591], ["O", 0.5988, 0.9887, 0.4153], ["Hf", 0.7881, 0.6468, 0.5705], ["O", 0.8065, 0.4902, 0.7358], ["O", 0.1766, 0.0069, 0.3201], ["O", 0.7974, 0.142, 0.3372], ["Hf", 0.9411, 0.1278, 0.6851], ["O", 0.3973, 0.3298, 0.3313], ["O", 0.6801, 0.8133, 0.4321], ["O", 0.141, 0.835, 0.5024], ["O", 0.8369, 0.4326, 0.8718], ["O", 0.9827, 0.7234, 0.6004], ["O", 0.5648, 0.5111, 0.5647], ["O", 0.3109, 0.3861, 0.6344], ["O", 0.0248, 0.542, 0.6549], ["O", 0.3706, 0.7455, 0.4341], ["O", 0.8384, 0.9534, 0.8797], ["O", 0.5396, 0.9529, 0.8083], ["O", 0.0098, 0.2625, 0.6229], ["O", 0.7998, 0.2597, 0.5656], ["Mg", 0.2591, 0.7499, 0.4947], ["Hf", 0.7194, 0.3865, 0.4171], ["O", 0.0884, 0.2864, 0.7307], ["O", 0.7656, 0.5935, 0.4242], ["Mg", 0.5065, 0.6509, 0.3089], ["O", 0.3535, 0.8579, 0.7183], ["O", 0.0373, 0.5523, 0.7892], ["Mg", 0.8426, 0.2101, 0.4971], ["Hf", 0.8331, 0.6823, 0.3446], ["Mg", 0.5876, 0.4161, 0.3107], ["H", 0.4048, 0.6281, 0.2095], ["H", 0.5038, 0.2241, 0.2343], ["H", 0.0771, 0.5825, 0.2009], ["H", 0.8423, 0.2855, 0.2335], ["H", 0.7516, 0.3815, 0.8897], ["H", 0.8549, 0.9029, 0.9062], ["H", 0.496, 0.4062, 0.8935], ["H", 0.8605, 0.7792, 0.8331]]}, "definitions": "The barrier for holes is the channel's valence edge less the insulator's, and that for electrons is the insulator's conduction edge less the channel's. By our own rule, the glass's valence edge passes over one filled level for every 20 anions, which in oxides usually puts it 0.2 to 0.7 eV under the highest, and with nitrogen can put it further. Its conduction edge passes over up to as many empty levels that are spread over fewer than ten atoms.", "run_times": ["r²SCAN and HSE06 on the channel in our DFT code, 2 runs (3 to 12 atoms): 24 to 45 s each on 16 vCPUs (AMD EPYC, Intel Xeon).", "melt, quench and vibrations of the glass with PET-MAD, 6 runs (110 atoms): 1,648 to 2,528 s each on 4 vCPUs (AMD EPYC).", "r²SCAN relaxation of the glass in our DFT code, 6 runs (110 atoms): 123 to 495 s each on 16 vCPUs (AMD EPYC, Intel Xeon).", "levels of the glass in our DFT code, once with HSE06 and twice with dielectric-dependent PBE0, 6 runs (110 atoms): 381 to 506 s each on 16 vCPUs (AMD EPYC).", "melt and quench of the film with PET-MAD, 16 runs (142 atoms): 811 to 3,202 s each on 4 vCPUs (AMD EPYC, Intel Xeon).", "relaxation of the sheet on the film with PET-MAD and D3, 16 runs (178 atoms): 383 to 1,352 s each on 4 vCPUs (AMD EPYC).", "r²SCAN+rVV10 relaxation of the stack in our DFT code, 16 runs (178 atoms): 99 to 812 s each on 16 vCPUs (AMD EPYC, Intel Xeon)."]}